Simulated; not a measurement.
{"material": "amorphous Si₈₃La₁₇ oxynitride with 47% N", "nominal_atomic_percent": {"La": 6.67, "N": 28.57, "O": 32.22, "Si": 32.54}, "how_its_cells_were_made": "The learned potential PET-MAD-S 1.6 cooled 6 melts of about 100 atoms (starting temperature 3800 to 4200 K) at 84 to 91 K/ps, with its pressure corrected to DFT's, to 45% of their starting temperature, and then to 300 K in a few ps. VASP, in r²SCAN+rVV10 without spin, then relaxed each glass's atoms and volume at 0 K. Springs kept the hot anions from pairing. So fast a quench leaves more disorder than a real glass has, and the composition may really crystallise or unmix.", "cell": "Number 5 of 6. One cell's values scatter about the glass's.", "atoms_in_the_cell": {"La": 7, "N": 29, "O": 33, "Si": 33}, "structure": {"method": "A learned potential's quench, last relaxed in r²SCAN+rVV10 by our DFT code.", "cubic_cell_side_angstrom": 11.039, "positions_angstrom": {"La": [[2.05, 5.3, 3.11], [0.96, 2.7, 7.21], [4.72, 6.56, 6.74], [7.29, 9.22, 9.23], [10.81, 6.85, 10.73], [9.53, 10.49, 5.36], [5.48, 2.58, 7.54]], "N": [[1.9, 3.2, 4.75], [1.24, 3.64, 1.43], [10.36, 1.53, 0.8], [5.03, 9.68, 5.18], [4.1, 0.44, 7.0], [8.67, 6.05, 3.99], [10.01, 8.54, 3.81], [4.75, 2.9, 5.01], [6.02, 1.61, 0.91], [0.07, 8.05, 6.09], [5.6, 0.65, 3.36], [9.88, 3.5, 2.87], [1.5, 9.03, 9.99], [2.51, 7.8, 7.46], [9.64, 9.74, 1.12], [7.13, 3.59, 6.04], [3.07, 0.7, 4.37], [9.0, 1.72, 5.05], [8.4, 0.95, 2.45], [9.96, 3.84, 6.71], [5.85, 0.47, 9.21], [3.55, 2.44, 0.01], [9.17, 6.68, 6.48], [8.25, 4.8, 8.65], [1.36, 2.29, 9.99], [7.1, 2.91, 3.3], [6.46, 7.38, 5.19], [9.99, 8.62, 8.8], [4.49, 6.71, 1.07]], "O": [[3.45, 7.1, 9.74], [8.28, 2.04, 7.71], [3.2, 3.62, 7.11], [5.91, 5.15, 4.21], [5.27, 9.01, 2.51], [4.32, 9.26, 8.76], [1.01, 8.97, 1.81], [3.37, 5.36, 5.09], [10.65, 6.06, 8.35], [6.79, 6.41, 2.26], [3.47, 9.14, 0.72], [2.36, 9.59, 5.45], [0.63, 1.43, 3.08], [9.95, 2.81, 9.49], [7.55, 9.58, 6.74], [10.06, 5.92, 1.54], [6.78, 5.78, 10.7], [10.75, 0.22, 9.47], [5.33, 4.26, 1.13], [7.2, 2.7, 9.9], [0.92, 10.04, 7.56], [6.7, 7.13, 8.42], [1.8, 6.64, 0.88], [2.8, 4.83, 10.51], [3.09, 0.27, 9.39], [0.0, 5.92, 4.03], [8.07, 0.34, 10.79], [0.65, 0.98, 5.69], [4.01, 2.62, 2.55], [5.5, 4.87, 8.4], [7.29, 9.74, 4.14], [6.07, 8.76, 0.02], [1.92, 0.16, 0.64]], "Si": [[6.64, 9.0, 5.52], [3.3, 3.78, 5.49], [0.22, 9.77, 9.0], [0.06, 2.56, 2.01], [8.63, 2.84, 6.25], [5.93, 5.77, 1.05], [9.15, 0.29, 1.07], [6.77, 1.46, 2.44], [3.65, 10.62, 5.62], [2.14, 3.46, 0.03], [8.45, 3.12, 8.95], [2.9, 8.39, 8.96], [1.94, 9.56, 0.58], [6.29, 3.64, 4.62], [6.99, 6.36, 3.93], [4.41, 10.89, 8.53], [9.4, 5.26, 7.41], [10.27, 7.53, 7.5], [5.72, 10.04, 3.65], [6.7, 1.22, 10.45], [4.77, 2.75, 1.11], [6.77, 5.64, 9.06], [1.55, 1.54, 4.44], [4.9, 8.43, 1.05], [3.15, 6.31, 0.06], [10.83, 1.67, 10.24], [9.78, 5.25, 3.0], [1.52, 8.81, 6.57], [2.58, 1.15, 10.57], [9.97, 7.07, 4.87], [4.33, 1.68, 3.84], [8.73, 2.35, 3.51], [10.48, 9.06, 2.34]]}}, "density": {"method": "The volume that VASP's r²SCAN+rVV10 gave after the learned potential's quench.", "known_error": "It was 4% from the measured density (root mean square) in 45 oxide glasses and dense films.", "g_per_cm3": 3.5}, "thermal_conductivity": {"method": "Calculated by the harmonic theory of Allen and Feldman, in r²SCAN+rVV10 without spin, by our plane-wave PAW DFT code. That relaxed the cell's atoms again at its volume, to 0.003 eV/Å, and found its force constants by perturbation theory, at 500 eV and Γ. They were interpolated to 4×4×4 wavevectors, with the long-ranged forces of the Born charges. A mode's diffusivity sums its couplings to the others by the heat flux, and we gave that sum's delta function a Gaussian's standard deviation of 1.5 meV, which is four spacings of the lower half of the modes. The modes have Bose–Einstein statistics, and the structure is frozen at every temperature. Anharmonicity, the long free paths of sound waves, any electrons' heat and a film's interfaces are left out.", "known_error": "It usually reads low, and it failed its check on films. For about 55 bulk oxide glasses at room temperature, it gave a median 0.8 of the measured value, and 0.65 to 1.1 for eight in ten. About a quarter of those were measured as diffusivities, which we multiplied by our own heat capacities. For 19 oxide and nitride films the median was 0.8 too, but that range was 0.5 to 1.6, and it predicted the changes between one laboratory's films no better than assuming none. In–Zn and In–Ga–Zn oxides read 0.45 to 0.75, and no oxide of Hf or Zr could be checked. Other temperatures are nearly unchecked, and the cold values can be much lower still, as Si₃N₄'s was at 100 K.", "at_300_k_w_per_m_k": 0.863, "along_x_y_and_z_at_300_k_w_per_m_k": [0.81, 0.896, 0.883], "by_temperature_w_per_m_k": {"100 K": 0.373, "150 K": 0.556, "200 K": 0.69, "250 K": 0.788, "300 K": 0.863, "400 K": 0.964, "500 K": 1.03, "600 K": 1.07}}, "dielectric_response": {"method": "Perturbation theory in r²SCAN+rVV10 by our DFT code, on a shifted 2×2×2 mesh, with the ions' part from the harmonic modes at Γ. One soft mode can dominate that part in a cell.", "known_error": "These weren't themselves checked against measurements. In 356 oxide cells both constants were a median 2% above those of a method in VASP, whose static constant erred by about 25% against measured oxides. That one was 1.6 to 1.8 times too high for five of nine films with much La or Zr, and only 0.4 to 0.6 of the four highest measured constants, those of Nb₂O₅, SrTa₂O₆, LaLuO₃ and a bismuth borate.", "electronic_dielectric_constant": 3.42, "static_dielectric_constant": 10.1, "mean_born_charges_e": {"La": 4.02, "N": -2.32, "O": -2.0, "Si": 3.19}}, "run_times": ["r²SCAN+rVV10 relaxation, perturbation theory with a field and Allen–Feldman sums in our DFT code (102 atoms): 488 s on 16 vCPUs (AMD EPYC)."]}